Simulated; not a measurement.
{"formula": "Ta2FeNi9", "space_group": "P4/mmm", "property": "magnetic ground state among collinear orders", "method": {"name": "r²SCAN", "program": "dft", "known_error": "On metals of V to Ni other than oxides and halides in our tests, it told rightly whether a magnet has a net moment or is an antiferromagnet in 82 of 96, made strong magnets' net moments 14% too large on average, and gave moments to 13 of 22 that have no magnetic order. Its competing phases and elements may have used any of our builds. Put on one zero, their energies agreed within 0.13 meV per atom in nine of ten, but about one magnetic run in fifty ended in another state."}, "notes": ["The moments are spins alone, and a site's is that within a sphere whose radius is about 0.4 of its atom's shortest bond.", "A label such as Ni1 counts that element's sites, in the structure's order.", "The values with spin–orbit coupling rest on a further run, with no atom moved and the spins started along c. All the others leave it out.", "Moments that are too large can reverse the polarisation's sign, as they do in iron.", "r²SCAN puts the magnetic metals Cr, Fe and Co too low in energy beside many of their compounds, so one that has been made can seem unstable, most of all where that element is among its competing phases.", "In our tests r²SCAN made most magnetic metals' net moments too large, a few by over half. A weak moment can be several times too large, and even a large one may not be real."], "caution": "Some of these results are doubtful; see the notes after them.", "structure": {"cell": {"a": 3.607, "c": 10.757}, "sites": [["Ta", "2g", 0, 0, 0.3256], ["Fe", "1a", 0, 0, 0], ["Ni", "1c", 0.5, 0.5, 0], ["Ni", "2e", 0, 0.5, 0.5], ["Ni", "2h", 0.5, 0.5, 0.3328], ["Ni", "4i", 0, 0.5, 0.1617]], "relaxed_in": "r²SCAN", "starting_structure": "a calculated one from the Alexandria database"}, "values": {"magnetic_order": "ferromagnetic", "kind_of_order_is_decided_in_this_method": true, "net_moment_μB_per_formula_unit": 4.67, "magnetisation_T": 0.39, "site_moments_μB": {"Fe": 3.28, "Ni1": 0.58, "Ni2": -0.08, "Ni4": 0.29}, "spin_polarisation_at_fermi_level_percent": -25, "with_spin_orbit": {"sizes_of_spin_moments_μB": {"Fe": 3.27, "Ni": {"from": 0.01, "to": 0.58}}, "net_spin_moment_μB_per_formula_unit": 4.6}, "without_it_on_the_same_k_points": {"sizes_of_spin_moments_μB": {"Fe": 3.27, "Ni": {"from": 0.01, "to": 0.58}}, "net_spin_moment_μB_per_formula_unit": 4.62}, "list_of_orders": [{"order": "parallel spins", "energy_meV_per_magnetic_atom": 0}, {"order": "spins opposed in none of the Fe–Fe pairs at 3.61 Å and all at 10.76 Å", "energy_meV_per_magnetic_atom": 6.8}, {"order": "spins opposed in 1/4 of the Fe–Fe pairs at 3.61 Å and none at 10.76 Å", "energy_meV_per_magnetic_atom": 24}, {"order": "spins opposed in half of the Fe–Fe pairs at 3.61 Å and all at 10.76 Å", "energy_meV_per_magnetic_atom": 48}, {"order": "spins opposed in all of the Fe–Fe pairs at 3.61 Å and all at 10.76 Å", "energy_meV_per_magnetic_atom": 93}]}, "ground_state": {"method": "r²SCAN", "program": "dft", "energy_above_hull_meV_per_atom": 70}, "notes_on_the_results": {"notes": ["By their coarse meshes of k-points, the list's energies can be several meV off.", "The polarisation is averaged over about 0.1 eV, and is negative since it favours the minority spin.", "This is the lowest state found from nine collinear starts. The list's distances and energies, per magnetic atom, are from rougher runs with fewer k-points, on the structure relaxed from parallel spins. With the full k-points, and relaxed only where that promised a gain, the best other state lies 7.2 meV per magnetic atom higher. The list leaves out further states, from +48 up. The atoms that count as magnetic here are all of the Fe and 1/9 of the Ni."]}}